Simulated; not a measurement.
{"formula": "Ir2CuAl8", "space_group": "Immm", "property": "orbital make-up of the electronic states", "method": {"name": "r²SCAN, with Löwdin's projections of the states", "program": "our DFT code", "known_error": "In our tests on 61 crystals, our DFT code and VASP agreed within 0.05 eV on a centre and 1 point on a share nine times in ten, but another choice of orbitals often changes a share by 10 to 60% of itself, and typically moves a centre by 0.1 eV, or by 0.3 for an early metal's d and 0.7 for a metal's p."}, "notes": ["Our DFT code projects the states on free atoms' orbitals, made orthogonal by Löwdin's method, and our own script averages over energy, so counts and shares are approximate.", "A shell's centre is the mean energy of the middle 80% of its filled states, over all its element's atoms, and its marks are the means around their 10% and 90% points. Its count includes its share of the bonds, so a formally empty shell has one too.", "Energies are from the Fermi level, and states are counted down to −12 eV, or −17 for Al 3p. A shell may have gaps between its marks, so its centre is a mean and needn't be a level. Weight in a distant band can pull a mark far out, and the centre too.", "Densities of states are of both spins, and are converged to about 5%, except beside narrow peaks and in dips. Those at the Fermi level are averaged over about 0.1 eV, so beside a steep edge they take in its tail.", "The rest of the states lies in shells that aren't named, such as most elements' outer s, or in no orbital, as between the atoms. Most metals' empty p shells aren't projected on, so their neighbours' counts and shares take in part of that weight.", "These states are calculated without spin–orbit coupling, which would split Ir 5d."], "structure": {"cell": {"a": 4.203, "b": 7.765, "c": 10.073}, "sites": [["Ir", "4i", 0, 0, 0.2805], ["Cu", "2a", 0, 0, 0], ["Al", "4h", 0, 0.1693, 0.5], ["Al", "4j", 0.5, 0, 0.1315], ["Al", "8l", 0, 0.2915, 0.1563]], "relaxed_in": "r²SCAN", "starting_structure": "a calculated one from the Alexandria database"}, "values": {"filled_shells": {"Ir 5d": {"electrons_per_atom": 8.2, "centre_eV": -3.84, "lower_mark_eV": -5.9, "upper_mark_eV": -1.9}, "Cu 3d": {"electrons_per_atom": 9.7, "centre_eV": -3.89, "lower_mark_eV": -5.1, "upper_mark_eV": -2.5}, "Al 3p": {"electrons_per_atom": 2.2, "centre_eV": -4.51, "lower_mark_eV": -8.8, "upper_mark_eV": -0.9}}, "states_at_the_fermi_level_per_eV_per_atom": 0.18, "mean_states_per_eV_per_atom_in_ranges_from_the_fermi_level": {"−1.5 to 0 eV": 0.31, "−0.3 to 0 eV": 0.21, "0 to 0.3 eV": 0.16, "0 to 1.5 eV": 0.26}, "shares_at_the_fermi_level_percent": {"Al 3p": 56, "Ir 5d": 14, "Cu 3d": 4, "the rest": 25}, "states_at_the_fermi_level_per_eV_per_atom_of_its_element": {"Ir 5d": 0.14, "Cu 3d": 0.087, "Al 3p": 0.14}}, "ground_state": {"method": "r²SCAN", "program": "our DFT code", "energy_above_hull_meV_per_atom": 93, "magnetic_order": "none"}, "notes_on_the_results": {"notes": ["Within 1.5 eV of the Fermi level the density of states, per eV and atom and averaged over about 0.1 eV, is highest (0.52) at +1.45 eV. Within 1.5 eV of the Fermi level it is lowest (0.13) at +0.55 eV."]}, "run_times": {"this_property": ["Our DFT code, r²SCAN single point with density of states (11 atoms, 10×10×10 k-mesh, 18×18×18 k-mesh for the density of states): 29 s on 16 vCPUs (AMD EPYC)."]}}